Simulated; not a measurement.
{"formula": "YAsO4", "space_group": "P2_1/c", "property": "orbital make-up of the electronic states", "method": {"name": "r²SCAN, with Löwdin's projections of the states", "program": "our DFT code", "known_error": "In our tests on 61 crystals, our DFT code and VASP agreed within 0.05 eV on a centre and 1 point on a share nine times in ten, but another choice of orbitals often changes a share by 10 to 60% of itself, and typically moves a centre by 0.1 eV, or by 0.3 for an early metal's d and 0.7 for a metal's p."}, "notes": ["Our DFT code projects the states on free atoms' orbitals, made orthogonal by Löwdin's method, and our own script averages over energy, so counts and shares are approximate.", "A shell's centre is the mean energy of the middle 80% of its filled states, over all its element's atoms, and its marks are the means around their 10% and 90% points. Its count includes its share of the bonds, so a formally empty shell has one too.", "What a shell has below the lowest energy that is counted, as in the 2s bands of N, O and F, is left out, so its count can be short.", "Energies are from the valence-band top, and states are counted down to −12 eV, or −17 for As 4s. A shell may have gaps between its marks, so its centre is a mean and needn't be a level. Weight in a distant band can pull a mark far out, and the centre too.", "The shares of the highest filled and the lowest empty state are means over any states that are degenerate with them. Those within 0.3 eV can differ, since a flatter band nearby can outweigh that state.", "The d shell of Y is wide enough to take in part of the neighbours' states, so its weight in the filled states can be too high.", "The remaining notes are on the crystal's structure and ground state.", "The gap in r²SCAN is typically 20 to 30% too narrow, by our tests."], "caution": "Some of these results are doubtful; see the notes after them.", "values": {"filled_shells": {"Y 4d": {"electrons_per_atom": 1.1, "centre_eV": -2.76, "lower_mark_eV": -5.6, "upper_mark_eV": -0.9}, "As 4s": {"electrons_per_atom": 0.5, "centre_eV": -7.9, "lower_mark_eV": -8.2, "upper_mark_eV": -7.0}, "As 4p": {"electrons_per_atom": 1.2, "centre_eV": -4.44, "lower_mark_eV": -5.2, "upper_mark_eV": -2.9}, "O 2p": {"electrons_per_atom": 4.9, "centre_eV": -2.12, "lower_mark_eV": -5.3, "upper_mark_eV": -0.4}}, "shares_within_0.3_eV_of_the_valence_band_top_percent": {"O 2p": 97, "Y 4d": 1, "the rest": 1}, "shares_within_0.3_eV_of_the_conduction_band_bottom_percent": {"O 2p": 22, "As 4s": 21, "Y 4d": 2, "As 4p": 1, "the rest": 54}, "shares_of_the_highest_filled_state_percent": {"O 2p": 98, "the rest": 1}, "shares_of_the_lowest_empty_state_percent": {"As 4s": 20, "O 2p": 19, "Y 4d": 1, "As 4p": 1, "the rest": 59}}, "structure": {"cell": {"a": 6.625, "b": 6.94, "c": 8.077, "beta": 126.98}, "sites": [["Y", "4e", 0.1926, 0.1451, 0.2779], ["As", "4e", 0.3113, 0.6592, 0.199], ["O", "4e", 0.1138, 0.6501, 0.6017], ["O", "4e", 0.1611, 0.0067, 0.7416], ["O", "4e", 0.3561, 0.602, 0.0197], ["O", "4e", 0.3848, 0.2107, 0.1072]], "relaxed_in": "r²SCAN", "starting_structure": "a guess, made by putting other elements into another crystal's structure, and relaxing or resizing it with learned potentials"}, "ground_state": {"method": "r²SCAN", "program": "our DFT code", "energy_above_hull_meV_per_atom": 54, "magnetic_order": "none"}, "notes_on_the_results": {"notes": ["The rest of the states lies in shells that aren't named, such as most elements' outer s, or in no orbital, as between the atoms. At the conduction-band bottom it is so large that the named shells are a poor description. Most metals' empty p shells aren't projected on, so their neighbours' counts and shares take in part of that weight.", "The remaining notes are on the crystal's structure and ground state.", "The crystal lies 54 meV per atom above another structure of this formula, one from the Materials Project in space group I4_1/amd."]}, "run_times": {"this_property": ["Our DFT code, r²SCAN single point with density of states (24 atoms, 4×4×4 k-mesh, 648-point k-mesh for the density of states): 53 s on 16 vCPUs (AMD EPYC)."]}}